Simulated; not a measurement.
{"series": "Permittivity and gap: anatase TiO₂ with n times 2 N for O and 1 O vacancy, in the lowest arrangement found, stress-free", "what_changes": "the share", "about": "These values are gathered from the members' own records, and the series may have further members that aren't given here. A pair of members is compared in the methods that have both. The methods disagree on it if two put it in opposite orders, each by more than any stated margin, and it's otherwise too close to tell if one is within that margin. Signs are counted likewise. A percentage is null where the mean size is within the margin. Agreement between methods doesn't show that they're right.", "quantities": [{"quantity": "1000 over the mean static permittivity", "methods_and_checks": [{"for": ["n = 0"], "about": "DFT in VASP at 0 K, in small ordered cells, from structures that the learned potential PET-MAD proposed. Each functional has its own relaxations. A ferroelectric cell's permittivity is that of one frozen domain. So a dopant or strain that makes it more polar can lower it here, and yet raise it at room temperature, by bringing the Curie point nearer. No such permittivity has a check against measurements. Of the checks against measurements that bear on such cells, r²SCAN+rVV10 passed 1 and missed 2, as the members' records say."}, {"for": ["n = 1 in 16 formula units, Ti₁₆O₂₉N₂", "n = 1 in 8 formula units, Ti₈O₁₃N₂"], "about": "DFT in VASP at 0 K, in small ordered cells, from structures that the learned potential PET-MAD proposed. Each functional has its own relaxations. A ferroelectric cell's permittivity is that of one frozen domain. So a dopant or strain that makes it more polar can lower it here, and yet raise it at room temperature, by bringing the Curie point nearer. No such permittivity has a check against measurements. Of the checks against measurements that bear on such cells, r²SCAN+rVV10 passed 1 and missed 3, as the members' records say. It missed the check of changes with doping and alloying. A doped cell is one arrangement in one shape of cell, either of which can decide the sign of a change."}], "members": [{"member": "n = 0", "r²SCAN+rVV10": 21.0, "PBEsol": 19.3, "LDA": 22.4}, {"member": "n = 1 in 16 formula units, Ti₁₆O₂₉N₂", "note": "By formal charges, its ions' shifts give a polarisation in µC/cm² of 5.2 in r²SCAN+rVV10, 5.8 in PBEsol and 5.1 in the LDA.", "r²SCAN+rVV10": 24.9, "PBEsol": 22.7, "LDA": 26.9}, {"member": "n = 1 in 8 formula units, Ti₈O₁₃N₂", "r²SCAN+rVV10": 25.7, "PBEsol": 21.3, "LDA": 27.8}], "agreement": {"margin": 0.4, "all methods": {"on_each_member's_sign": {"agree": 3, "disagree": 0}, "on_each_pair's_order": {"agree": 2, "disagree": 1}}, "PBEsol against r²SCAN+rVV10": {"on_each_member's_sign": {"agree": 3, "disagree": 0}, "on_each_pair's_order": {"agree": 2, "disagree": 1}, "mean_difference": -2.77, "mean_absolute_difference_as_percent_of_the_mean_size": 11.6, "mean_absolute_difference_in_changes_between_members_as_percent_of_their_mean_size": 57.4}, "LDA against r²SCAN+rVV10": {"on_each_member's_sign": {"agree": 3, "disagree": 0}, "on_each_pair's_order": {"agree": 3, "disagree": 0}, "mean_difference": 1.83, "mean_absolute_difference_as_percent_of_the_mean_size": 7.7, "mean_absolute_difference_in_changes_between_members_as_percent_of_their_mean_size": 14.9}}}, {"quantity": "the permittivity between fields of ±1 MV/cm along the most polarisable axis", "methods_and_checks": [{"for": ["n = 0"], "about": "DFT in VASP at 0 K, in small ordered cells, from structures that the learned potential PET-MAD proposed. Each functional has its own relaxations. Of the checks against measurements that bear on such cells, r²SCAN+rVV10 passed none and missed 1, as the members' records say."}, {"for": ["n = 1 in 16 formula units, Ti₁₆O₂₉N₂", "n = 1 in 8 formula units, Ti₈O₁₃N₂"], "about": "DFT in VASP at 0 K, in small ordered cells, from structures that the learned potential PET-MAD proposed. Each functional has its own relaxations. Of the checks against measurements that bear on such cells, r²SCAN+rVV10 passed none and missed 1, as the members' records say. A doped cell is one arrangement in one shape of cell, either of which can decide the sign of a change."}], "members": [{"member": "n = 0", "r²SCAN+rVV10": 57.3, "PBEsol": 62.6, "LDA": 53.1}, {"member": "n = 1 in 16 formula units, Ti₁₆O₂₉N₂", "r²SCAN+rVV10": 50.2, "PBEsol": 57.7, "LDA": 45.0}, {"member": "n = 1 in 8 formula units, Ti₈O₁₃N₂", "r²SCAN+rVV10": 59.5, "PBEsol": 77.0, "LDA": 53.5}], "agreement": {"margin": 1.6, "all methods": {"on_each_member's_sign": {"agree": 3, "disagree": 0}, "on_each_pair's_order": {"agree": 2, "disagree": 0, "too_close_to_tell": 1}}, "PBEsol against r²SCAN+rVV10": {"on_each_member's_sign": {"agree": 3, "disagree": 0}, "on_each_pair's_order": {"agree": 3, "disagree": 0}, "mean_difference": 10.1, "mean_absolute_difference_as_percent_of_the_mean_size": 18.1, "mean_absolute_difference_in_changes_between_members_as_percent_of_their_mean_size": 131.2}, "LDA against r²SCAN+rVV10": {"on_each_member's_sign": {"agree": 3, "disagree": 0}, "on_each_pair's_order": {"agree": 2, "disagree": 0, "too_close_to_tell": 1}, "mean_difference": -5.13, "mean_absolute_difference_as_percent_of_the_mean_size": 9.2, "mean_absolute_difference_in_changes_between_members_as_percent_of_their_mean_size": 19.4}}}, {"quantity": "the gap, in eV", "methods_and_checks": [{"for": ["n = 0"], "about": "DFT in VASP at 0 K, in small ordered cells, from structures that the learned potential PET-MAD proposed. Each functional has its own relaxations, but for the hybrids and any G₀W₀, which are on the r²SCAN+rVV10 structures. Of the checks against measurements that bear on such cells, HSE06 passed 1 and missed none, as the members' records say."}, {"for": ["n = 1 in 16 formula units, Ti₁₆O₂₉N₂", "n = 1 in 8 formula units, Ti₈O₁₃N₂"], "about": "DFT in VASP at 0 K, in small ordered cells, from structures that the learned potential PET-MAD proposed. Each functional has its own relaxations, but for the hybrids and any G₀W₀, which are on the r²SCAN+rVV10 structures. Of the checks against measurements that bear on such cells, HSE06 passed 1 and missed none, as the members' records say. A doped cell is one arrangement in one shape of cell, either of which can decide the sign of a change."}], "members": [{"member": "n = 0", "r²SCAN+rVV10": 2.55, "PBEsol": 2.14, "LDA": 2.11, "HSE06": 3.69, "dielectric-dependent hybrid": 3.5, "G₀W₀": 3.91}, {"member": "n = 1 in 16 formula units, Ti₁₆O₂₉N₂", "r²SCAN+rVV10": 2.2, "PBEsol": 1.87, "LDA": 1.79, "HSE06": 3.18, "dielectric-dependent hybrid": 3.1}, {"member": "n = 1 in 8 formula units, Ti₈O₁₃N₂", "r²SCAN+rVV10": 1.98, "PBEsol": 1.62, "LDA": 1.59, "HSE06": 2.94, "dielectric-dependent hybrid": 2.91}], "agreement": {"margin": 0.02, "all methods": {"on_each_member's_sign": {"agree": 3, "disagree": 0}, "on_each_pair's_order": {"agree": 3, "disagree": 0}}, "PBEsol against r²SCAN+rVV10": {"on_each_member's_sign": {"agree": 3, "disagree": 0}, "on_each_pair's_order": {"agree": 3, "disagree": 0}, "mean_difference": -0.367, "mean_absolute_difference_as_percent_of_the_mean_size": 16.3, "mean_absolute_difference_in_changes_between_members_as_percent_of_their_mean_size": 14.0}, "LDA against r²SCAN+rVV10": {"on_each_member's_sign": {"agree": 3, "disagree": 0}, "on_each_pair's_order": {"agree": 3, "disagree": 0}, "mean_difference": -0.413, "mean_absolute_difference_as_percent_of_the_mean_size": 18.4, "mean_absolute_difference_in_changes_between_members_as_percent_of_their_mean_size": 8.8}, "HSE06 against r²SCAN+rVV10": {"on_each_member's_sign": {"agree": 3, "disagree": 0}, "on_each_pair's_order": {"agree": 3, "disagree": 0}, "mean_difference": 1.03, "mean_absolute_difference_as_percent_of_the_mean_size": 45.8, "mean_absolute_difference_in_changes_between_members_as_percent_of_their_mean_size": 31.6}, "dielectric-dependent hybrid against r²SCAN+rVV10": {"on_each_member's_sign": {"agree": 3, "disagree": 0}, "on_each_pair's_order": {"agree": 3, "disagree": 0}, "mean_difference": 0.927, "mean_absolute_difference_as_percent_of_the_mean_size": 41.3, "mean_absolute_difference_in_changes_between_members_as_percent_of_their_mean_size": 8.8}}}]}